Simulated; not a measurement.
{"series": "Rh(EtCp)(cod)* → Rh(cyclo[C(CHCH3)CHCHCHCH])(cod)* + H* (EtCp is ethylcyclopentadienyl, C7H9) (cod is 1,5-cyclooctadiene, C8H12), on the clean faces of conductors", "what_changes": "the face", "about": "These values are gathered from the members' own records, and the series may have further members that aren't given here. A pair of members is compared in the methods that have both. The methods disagree on it if two put it in opposite orders, each by more than any stated margin, and it's otherwise too close to tell if one is within that margin. Signs are counted likewise. A percentage is null where the mean size is within the margin. Agreement between methods doesn't show that they're right.", "quantities": [{"quantity": "the reaction's energy, in eV", "methods_and_checks": ["Plane-wave PAW DFT. rev-vdW-DF2 made the structures and vibrations, from starts that learned potentials proposed, and r²SCAN+rVV10, optB88-vdW and RPBE are single points on those structures. optB88-vdW is close kin to rev-vdW-DF2, so their agreement shows little, and RPBE has no dispersion, so it binds large fragments too weakly. A star marks what is adsorbed. Each fragment is alone in its cell on a clean face, where a film that grows is crowded and rough. Energies are electronic, with no zero-point energy unless they say so. Against 9 binding energies of H, O and small molecules on Ru, Rh and Ir, derived from measurements, the mean absolute error was 0.33 eV (29% of the mean size) in rev-vdW-DF2, 0.49 (43%) in r²SCAN+rVV10, 0.33 (29%) in optB88-vdW and 0.29 (25%) in RPBE. In rev-vdW-DF2, all of them were too strong. RPBE's error is mostly that of NH₃ and two alkanes, which it binds too weakly or not at all. In rev-vdW-DF2, 7 differences between them of over 0.2 eV (0.61 on average) were 25% off, and 100% had the right sign. So rev-vdW-DF2 missed our pass mark (0.2 eV and 25%, with differences under 50% off and 85% right in sign). Trends between faces are barely tested. No measured case had a halogen, a precursor or a large ligand, or was on Mo or a compound. In all 26 whole reactions that were checked against tabulated enthalpies (of metal halides, carbonyls and RuO₄), all four methods put the way from the gaseous precursor to the film too far uphill, by a mean 1.6 to 1.9 eV a molecule (47% to 57% of the mean size). Their spread doesn't show this error, and how it's shared among the steps is unknown."], "members": [{"member": "Rh(100)", "note": "Rh(EtCp)(cod)* is taken as it lands from the gas, with no full bond from its Rh to the slab. A form with one may be much lower, and may be the one in which it lands on another face. Rh(cyclo[C(CHCH3)CHCHCHCH])(cod)* has a ring that lies on the slab, and holds its Rh by only one carbon, so it's well on the way to splitting.", "rev-vdW-DF2": -2.05, "r²SCAN+rVV10": -2.38, "optB88-vdW": -1.89, "RPBE": -0.5}, {"member": "Rh(111)", "note": "Rh(EtCp)(cod)* is taken as it lands from the gas, with no full bond from its Rh to the slab. A form with one may be much lower, and may be the one in which it lands on another face. Rh(cyclo[C(CHCH3)CHCHCHCH])(cod)* has a ring that lies on the slab, and holds its Rh by only one carbon, so it's well on the way to splitting.", "rev-vdW-DF2": -1.87, "r²SCAN+rVV10": -2.1, "optB88-vdW": -1.77, "RPBE": -0.56}, {"member": "Rh(211)", "note": "Rh(EtCp)(cod)* has a ring that lies on the slab, and holds its Rh by only one carbon, so it's well on the way to splitting. Rh(cyclo[C(CHCH3)CHCHCHCH])(cod)* is 0.89 eV higher in rev-vdW-DF2 in the lowest pose found with no bond past the usual limit. Rh(cyclo[C(CHCH3)CHCHCHCH])(cod)* has a ring that lies on the slab, and holds its Rh by only one carbon, so it's well on the way to splitting.", "rev-vdW-DF2": -1.14, "r²SCAN+rVV10": -1.32, "optB88-vdW": -1.07, "RPBE": -1.18}], "agreement": {"margin": 0.05, "all methods but RPBE": {"on_each_member's_sign": {"agree": 3, "disagree": 0}, "on_each_pair's_order": {"agree": 3, "disagree": 0}}, "all methods": {"on_each_member's_sign": {"agree": 3, "disagree": 0}, "on_each_pair's_order": {"agree": 0, "disagree": 3}}, "r²SCAN+rVV10 against rev-vdW-DF2": {"on_each_member's_sign": {"agree": 3, "disagree": 0}, "on_each_pair's_order": {"agree": 3, "disagree": 0}, "mean_difference": -0.247, "mean_absolute_difference_as_percent_of_the_mean_size": 14.6, "mean_absolute_difference_in_changes_between_members_as_percent_of_their_mean_size": 16.5}, "optB88-vdW against rev-vdW-DF2": {"on_each_member's_sign": {"agree": 3, "disagree": 0}, "on_each_pair's_order": {"agree": 3, "disagree": 0}, "mean_difference": 0.11, "mean_absolute_difference_as_percent_of_the_mean_size": 6.5, "mean_absolute_difference_in_changes_between_members_as_percent_of_their_mean_size": 9.9}, "RPBE against rev-vdW-DF2": {"on_each_member's_sign": {"agree": 3, "disagree": 0}, "on_each_pair's_order": {"agree": 0, "disagree": 3}, "mean_difference": 0.94, "mean_absolute_difference_as_percent_of_the_mean_size": 57.3, "mean_absolute_difference_in_changes_between_members_as_percent_of_their_mean_size": 174.7}}}, {"quantity": "the barrier, as the rise from the reactants to the highest of them, the top and the products, in eV", "methods_and_checks": ["Plane-wave PAW DFT. rev-vdW-DF2 made the structures and vibrations, from starts that learned potentials proposed, and r²SCAN+rVV10, optB88-vdW and RPBE are single points on those structures. optB88-vdW is close kin to rev-vdW-DF2, so their agreement shows little, and RPBE has no dispersion, so it binds large fragments too weakly. A star marks what is adsorbed. Each fragment is alone in its cell on a clean face, where a film that grows is crowded and rough. Energies are electronic, with no zero-point energy unless they say so. Against 15 barriers of small molecules on Ru, Rh, Ir and NiAl, derived from measurements (three are those of functionals that match molecular beams, one of them RPBE), the mean absolute error was 0.41 eV (46% of the mean size) in rev-vdW-DF2, 0.50 (55%) in r²SCAN+rVV10, 0.35 (39%) in optB88-vdW and 0.16 (18%) in RPBE. On average rev-vdW-DF2 put the 7 from the gas 0.56 eV (77%) too low, the 5 splittings on the surface 0.29 eV (31%) too low and the 3 recombinations 0.28 eV (22%) too high. In rev-vdW-DF2, 29 differences between them of over 0.2 eV (0.87 on average) were 58% off, and 86% had the right sign. So rev-vdW-DF2 missed our pass mark (0.2 eV and 25%, with differences under 50% off and 85% right in sign). RPBE met it. Trends between faces are barely tested. No measured case had a halogen, a precursor or a large ligand, or was on Mo or a silicide. In all 26 whole reactions that were checked against tabulated enthalpies (of metal halides, carbonyls and RuO₄), all four methods put the way from the gaseous precursor to the film too far uphill, by a mean 1.6 to 1.9 eV a molecule (47% to 57% of the mean size). Their spread doesn't show this error, and how it's shared among the steps is unknown."], "members": [{"member": "Rh(100)", "note": "Rh(EtCp)(cod)* is taken as it lands from the gas, with no full bond from its Rh to the slab. A form with one may be much lower, and may be the one in which it lands on another face. Rh(cyclo[C(CHCH3)CHCHCHCH])(cod)* has a ring that lies on the slab, and holds its Rh by only one carbon, so it's well on the way to splitting.", "rev-vdW-DF2": 0.23, "r²SCAN+rVV10": 0.18, "optB88-vdW": 0.33, "RPBE": 0.35}, {"member": "Rh(111)", "note": "Rh(EtCp)(cod)* is taken as it lands from the gas, with no full bond from its Rh to the slab. A form with one may be much lower, and may be the one in which it lands on another face. Rh(cyclo[C(CHCH3)CHCHCHCH])(cod)* has a ring that lies on the slab, and holds its Rh by only one carbon, so it's well on the way to splitting.", "rev-vdW-DF2": 0.33, "r²SCAN+rVV10": 0.25, "optB88-vdW": 0.48, "RPBE": 0.69}, {"member": "Rh(211)", "note": "Rh(EtCp)(cod)* has a ring that lies on the slab, and holds its Rh by only one carbon, so it's well on the way to splitting. Rh(cyclo[C(CHCH3)CHCHCHCH])(cod)* is 0.89 eV higher in rev-vdW-DF2 in the lowest pose found with no bond past the usual limit. Rh(cyclo[C(CHCH3)CHCHCHCH])(cod)* has a ring that lies on the slab, and holds its Rh by only one carbon, so it's well on the way to splitting.", "rev-vdW-DF2": 0.51, "r²SCAN+rVV10": 0.46, "optB88-vdW": 0.58, "RPBE": 0.72}], "agreement": {"margin": 0.05, "all methods but RPBE": {"on_each_member's_sign": {"agree": 3, "disagree": 0}, "on_each_pair's_order": {"agree": 3, "disagree": 0}}, "all methods": {"on_each_member's_sign": {"agree": 3, "disagree": 0}, "on_each_pair's_order": {"agree": 2, "disagree": 0, "too_close_to_tell": 1}}, "r²SCAN+rVV10 against rev-vdW-DF2": {"on_each_member's_sign": {"agree": 3, "disagree": 0}, "on_each_pair's_order": {"agree": 3, "disagree": 0}, "mean_difference": -0.06, "mean_absolute_difference_as_percent_of_the_mean_size": 16.8, "mean_absolute_difference_in_changes_between_members_as_percent_of_their_mean_size": 10.7}, "optB88-vdW against rev-vdW-DF2": {"on_each_member's_sign": {"agree": 3, "disagree": 0}, "on_each_pair's_order": {"agree": 3, "disagree": 0}, "mean_difference": 0.107, "mean_absolute_difference_as_percent_of_the_mean_size": 29.9, "mean_absolute_difference_in_changes_between_members_as_percent_of_their_mean_size": 28.6}, "RPBE against rev-vdW-DF2": {"on_each_member's_sign": {"agree": 3, "disagree": 0}, "on_each_pair's_order": {"agree": 2, "disagree": 0, "too_close_to_tell": 1}, "mean_difference": 0.23, "mean_absolute_difference_as_percent_of_the_mean_size": 64.5, "mean_absolute_difference_in_changes_between_members_as_percent_of_their_mean_size": 85.7}}}]}